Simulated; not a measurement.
{"formula": "CrP2O8", "space_group": "C2/c", "property": "electronic permittivity and Born charges", "method": {"name": "HSE06 perturbation theory, with the ions held, on the structure from r²SCAN, in its magnetic order", "program": "dft", "known_error": "In our tests of HSE06 on 15 magnetic insulators, beside four in which it gave no value or didn't finish, the electronic permittivity was typically 6% from the measured one, and no crystal's mean error was much over 10%, except in two compounds of Eu, whose values were 20 and 51% too high."}, "notes": ["The indices and the reflectance, at normal incidence, hold well below the gap and above the vibrations, and the polarisability is by Clausius and Mossotti's relation. A single permittivity is a mean over directions, and the single index and the reflectance follow from the mean electronic permittivity. The principal indices are listed lowest first, and the birefringence is their spread.", "Tensors have x along a and y in the plane of a and b, and a Born tensor is that of the atom at its site's listed position, with a row for each direction of the field. An element's sites are numbered in the structure's order.", "The structure's stability wasn't tested in HSE06.", "The remaining notes are on the crystal's structure and ground state.", "r²SCAN can choose the wrong magnetic order, or give one to a crystal that really has none."], "caution": "Some of these results are doubtful; see the notes after them.", "structure": {"cell": {"a": 8.979, "b": 4.853, "c": 13.502, "beta": 106.74}, "sites": [["Cr", "4a", 0, 0, 0], ["P", "8f", 0.1267, 0.4645, 0.3896], ["O", "8f", 0.0302, 0.2052, 0.39], ["O", "8f", 0.0868, 0.3114, 0.9551], ["O", "8f", 0.0854, 0.4318, 0.7707], ["O", "8f", 0.2028, 0.0998, 0.5876]], "relaxed_in": "r²SCAN", "starting_structure": "a calculated one from the Alexandria database"}, "values": {"electronic_permittivity": 3.58, "refractive_index": 1.89, "principal_refractive_indices": [1.77, 1.88, 2.021], "birefringence": 0.251, "reflectance_below_the_gap": 0.095, "electronic_polarisability_Å3_per_formula_unit": 15.6, "electronic_permittivity_tensor": [[3.53, 0, -0.02], [0, 4.08, 0], [-0.02, 0, 3.13]], "born_charges_e": [{"site": "Cr", "mean": 5.42, "tensor": [[5.77, -0.12, -0.08], [0.32, 6.75, 0.78], [-0.45, -0.35, 3.74]]}, {"site": "P", "mean": 4.76, "tensor": [[4.81, -0.3, 0.14], [0.53, 5.29, 1.21], [-0.46, -0.98, 4.19]]}, {"site": "O1", "mean": -2.19, "tensor": [[-1.84, -1.0, 0.61], [-1.31, -3.1, 0.96], [0.81, 1.06, -1.62]]}, {"site": "O2", "mean": -2.27, "tensor": [[-1.68, -1.09, 0.59], [-1.31, -3.79, 1.47], [0.59, 0.78, -1.34]]}, {"site": "O3", "mean": -0.98, "tensor": [[-0.54, 0.02, -0.12], [0.04, -0.65, 0.12], [0.1, -0.32, -1.74]]}, {"site": "O4", "mean": -2.04, "tensor": [[-3.62, 0.09, -1.18], [-0.37, -1.14, -0.28], [-0.82, 0.12, -1.35]]}]}, "ground_state": {"method": "r²SCAN", "program": "dft", "energy_above_hull_meV_per_atom": 139, "magnetic_order": "ferromagnetic", "kind_of_order_is_decided_in_this_method": false}, "notes_on_the_results": {"notes": ["Where the gap without exact exchange is narrow or closed, as it is here, HSE06's electronic permittivity can be far off.", "The remaining notes are on the crystal's structure and ground state.", "The magnetic order is undecided, since the lowest states are too close to rank with confidence.", "Without a U, the gap in r²SCAN of a compound with moments on an open d shell can be several times too narrow."]}, "run_times": {"this_property": ["HSE06 single point (22 atoms, 36 k-points, spin-polarised): 56 s on 16 vCPUs (AMD EPYC).", "HSE06 DFPT permittivity and Born charges with their ground state (22 atoms, 36 k-points, further k-points of its own for the field's response, spin-polarised): 6.7 min on 32 vCPUs (AMD EPYC).", "Together these used 3.8 vCPU-hours."]}}